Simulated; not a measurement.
{"property": "formation energy and charge levels of a defect in a 2D semiconductor or insulator", "host": "monolayer phosphorene (black phosphorus)", "formula": "P", "defect": "an adatom of O", "symbol": "O_ad", "series": ["Adatoms on monolayer phosphorene, with what is put in changing", "Monolayers with O as an adatom, with the host changing"], "method": "Plane-wave PAW DFT in our DFT code, on a free-standing monolayer that repeats only in its plane, with no symmetry and no vibrations. r²SCAN+rVV10 made 94 rough relaxations in a cell of 48 sites at one k-point, from different sites, remade bonds, random moves and net spins, and from the lowest neutral shapes among 120 relaxations in the learned potential PET-MAD and in another. r²SCAN+rVV10 relaxed the lowest few at each charge in the main cell of 144 sites at Γ, and HSE06, which has no dispersion here, relaxed the lowest few of those, and each charge's shape at the next. r²SCAN+rVV10 also tried HSE06's lowest. rev-vdW-DF2 relaxed only r²SCAN+rVV10's lowest, or failing that HSE06's. Each of these three functionals has its own lattice, which is held. Forces were brought under 0.025 eV/Å. The charges from −2 to +2 were tried. The screened hybrid is a single point on HSE06's structure. It is r²SCAN with a share of exact exchange that follows the sheet's calculated screening, from 7% at short range to 100% at long range. Spin–orbit coupling is only in the values that name it, which are single points with any moment along the normal. Each listed charge's lowest state in the main cell was tested by our DFT code's search for lower electronic states. A charged cell is corrected to a lone defect by our own form of the dielectric-slab correction (after Komsa and others, Phys. Rev. X 4, 031044), with r²SCAN+rVV10's static polarisabilities and the far atoms' potentials.", "lab_check_and_known_error": "This kind missed its lab check for levels, sites and ionisation energies, and passed it for the type of doping. The levels were measured by tunnelling in Mo and W dichalcogenides on substrates, while these sheets are free, and are themselves uncertain by 0.1 to 0.35 eV. With spin–orbit shifts added, HSE06's one-electron levels missed 21 measured depths by 0.30 eV on average (14% of the gap, against a mark of 10%), mostly by being shallower, and ordered 87% of clearly different pairs rightly. Its charge transition levels missed 12 by 0.29 eV (15%), the screened hybrid's by 0.27 (14%), and both ordered only 55% rightly. HSE06 had the measured type of doping in 24 of 26 cases, and the site, shape or spin in 10 of 14, some of them measured on thicker crystals, and two hosts' ionisation energies missed by 3% on average. Before doubtful measurements were set aside those were 25 of 29, 10 of 15 and, for three hosts, 6%. No formation energy was checked against a measurement. In r²SCAN+rVV10, and mostly in Mo and W dichalcogenides, a cell about twice as large moved formation energies and levels by 0.02 eV on average (under 1% of the mean energy or gap), though a shallow carrier's can move by 0.2. In that functional VASP repeated 49 formation energies to 0.02 eV on average (0.7% of their mean size), and 99 levels to under 0.01 eV (0.3% of the gap). In 59 cases from across this kind, a search with three times the starts found an HSE06 state that was over 0.1 eV lower (4% of a typical gap) at 10 of 195 charges, by up to 0.85 eV, though at none in a Mo or W dichalcogenide.", "definitions": "A defect counts as named while its guests stay near their sites and no other atom leaves its own by most of a bond. Other defects of the same atoms, such as swaps, weren't searched in full. Charge transition levels are thermodynamic, between the lowest shapes and spins found at each charge, and include the weakly screened energy of charging a sheet in vacuum. Of the band gaps, only the screened hybrid's and G₀W₀'s have that energy too, so a level just beyond another method's edge (a negative depth) can be inside a free sheet's gap. The screened hybrid's depths can be a few tenths of an eV too large, as its gap is mostly wider than G₀W₀'s and lacks spin–orbit coupling. A substrate or a dielectric would narrow the gap, and make donors and acceptors shallower. A carrier spreads over the cell if its mean weight on the outer half of the atoms is over 60% of that on all. A charge that is only such a carrier isn't counted, and a method that doesn't hold a charge has no value for its levels. A defect that is positive at mid-gap acts as a donor, and one that is negative as an acceptor, while a neutral one may still be a deep trap. There two charges are given where a level lies within 0.1 eV, and a neutral defect's spread carrier counts as given up. The screening length is 2π times the in-plane polarisability. One-electron levels are Kohn–Sham eigenvalues above that method's valence band, aligned by the far atoms with no charge correction. They're among the ten bands on either side of the last filled one, less those that spread over the cell. Without spin or spin–orbit coupling each holds two electrons. HSE06's solid reservoirs have r²SCAN+rVV10's cells, which are scaled to its own minimum unless they hold layers, chains or molecules. In a limit that is rich in one of the host's elements, the monolayer sets the other's, and no further compound is considered. A method in which the monolayer is unstable against its elements has no such limits. Heights count from the bent sheet, and nearest atoms are in Å from the defect's middle, with z along the normal. Moments are Hirshfeld's. A small v is a vacancy.", "notes": ["At the charge +2, r²SCAN+rVV10 didn't hold a further hole at the defect.", "At the charge +1, r²SCAN+rVV10 didn't hold a further hole at the defect.", "At the charge -1, r²SCAN+rVV10 didn't hold a further electron at the defect.", "At the charge -2, r²SCAN+rVV10 didn't hold a further electron at the defect."], "host_values": {"lattice_constants_Å": {"HSE06": [3.284, 4.583], "r²SCAN+rVV10": [3.288, 4.587], "rev-vdW-DF2": [3.309, 4.541]}, "bonds_in_HSE06_Å": {"P–P": [2.2, 2.23]}, "band_gap_eV": {"HSE06": 1.6, "screened hybrid": 2.15, "r²SCAN+rVV10": 1.03, "rev-vdW-DF2": 0.78, "r²SCAN+rVV10 with spin–orbit coupling": 1.03, "G₀W₀ from r²SCAN, on HSE06's structure": 2.18}, "valence_band_from_the_vacuum_eV": {"HSE06": -5.46, "screened hybrid": -5.76, "r²SCAN+rVV10": -5.2, "rev-vdW-DF2": -5.16, "r²SCAN+rVV10 with spin–orbit coupling": -5.2}, "static_screening_length_in_r²SCAN+rVV10_Å": 32.4}, "formation_energy_when_neutral_eV": {"from O₂ gas": {"HSE06": -1.99, "r²SCAN+rVV10": -2.23, "rev-vdW-DF2": -2.18}}, "energy_released_as_the_free_neutral_atom_joins_the_sheet_eV": {"HSE06": 4.71, "r²SCAN+rVV10": 5.06, "rev-vdW-DF2": 5.26}, "charge_with_the_Fermi_level_at_mid_gap": {"HSE06": "0", "screened hybrid": "0", "r²SCAN+rVV10": "0", "rev-vdW-DF2": "0"}, "charges_stable_within_the_gap": {"HSE06": [0], "screened hybrid": [0]}, "charge_transition_levels": [], "agreement_of_the_methods": "HSE06, r²SCAN+rVV10 and rev-vdW-DF2 agree on the sign of the formation energy from the elements, and span 0.24 eV, or 11% of the largest. HSE06, screened hybrid, r²SCAN+rVV10 and rev-vdW-DF2 agree on its charge at mid-gap.", "states": [{"charge": 0, "method": "HSE06", "net_spin_μB": 0, "structure": "One O lies 1.06 Å beyond the sheet's outer plane of atoms, in line with a site of P on the sheet's far side along the normal, with 1 P at 1.48 Å. The sheet bends by 0.2 Å across the cell.", "Bader_charges_e": ["O -1.45"], "one_electron_levels_in_the_gap_eV": {"HSE06": [], "r²SCAN+rVV10 with spin–orbit coupling": []}, "nearest_atoms": ["O 0.00 0.00 2.15", "P 0.00 0.90 0.98", "P 1.66 -2.33 1.20", "P -1.66 -2.33 1.20", "P 1.69 2.33 1.05", "P -1.70 2.33 1.05", "P 0.00 -0.09 -1.01"]}], "lowest_neutral_shapes_of_the_search": [{"method": "r²SCAN+rVV10, roughly, in the small cell", "above_the_lowest_eV": 0.0, "net_spin_μB": 0, "structure": "One O lies 1.00 Å beyond the sheet's outer plane of atoms, in line with a site of P on the sheet's far side along the normal, with 1 P at 1.49 Å."}, {"method": "r²SCAN+rVV10, roughly, in the small cell", "above_the_lowest_eV": 0.63, "net_spin_μB": 0, "structure": "One O lies 0.74 Å beyond the sheet's outer plane of atoms, bridging two atoms, with 2 P at 1.63 Å. Of the host's atoms, these have drawn apart: P–P from 2.21 to 3.07 Å."}, {"method": "r²SCAN+rVV10, roughly, in the small cell", "above_the_lowest_eV": 1.46, "net_spin_μB": 0, "structure": "One P lies 1.00 Å inwards and 0.51 Å sideways from a site of P, with 1 O at 1.62 Å and 3 P at 2.13, 2.18 and 2.52 Å. From it, that site's other neighbours are 1 P at 2.69 Å. One O lies 0.29 Å outwards and 0.84 Å sideways from a site of P, with 2 P at 1.62 and 1.71 Å. The sheet bends by 0.2 Å across the cell."}, {"method": "r²SCAN+rVV10, roughly, in the small cell", "above_the_lowest_eV": 1.47, "net_spin_μB": 0, "structure": "One P lies 1.21 Å outwards and 0.54 Å sideways from a site of P, with 1 O at 1.49 Å and 2 P at 2.35 Å. From it, that site's other neighbours are 1 P at 3.73 Å. One P lies 0.71 Å inwards and 0.86 Å sideways from a site of P, with 4 P at 2.22, 2.28, 2.33 and 2.35 Å. One O lies 2.28 Å outwards and 1.09 Å sideways from a site of P, with 1 P at 1.49 Å. Those two sites are 2.20 Å apart, in one plane of atoms. The sheet bends by 0.2 Å across the cell."}], "run_times": ["r²SCAN+rVV10 single point in our DFT code (48 atoms): 12 s on 4 vCPUs (AMD EPYC).", "r²SCAN+rVV10 rough relaxations of the search, up to eight in turn, in our DFT code, 15 runs (49 atoms): 21 to 738 s each on 4 vCPUs (AMD EPYC, Intel Xeon).", "relaxations with a learned potential, and not DFT (49 atoms): 13 s on one shared H100.", "relaxations with the learned potential PET-MAD, and not DFT (49 atoms): 188 s on 16 vCPUs (AMD EPYC).", "r²SCAN+rVV10 single point in our DFT code, 3 runs (144 to 145 atoms): 41 to 44 s each on 16 vCPUs (AMD EPYC).", "r²SCAN+rVV10 relaxation in our DFT code, 11 runs (145 atoms): 73 to 532 s each on 16 vCPUs (AMD EPYC, Intel Xeon).", "HSE06 single point in our DFT code (144 atoms): 12 s on one H200.", "HSE06 relaxation in our DFT code (145 atoms): 19 s on one H100.", "HSE06 search for a lower electronic state in our DFT code (145 atoms): 40 s on one H200.", "r²SCAN+rVV10 search for a lower electronic state in our DFT code (145 atoms): 94 s on 16 vCPUs (AMD EPYC).", "screened hybrid single point in our DFT code (144 atoms): 36 s on one H200.", "screened hybrid single point with a search for a lower electronic state in our DFT code (145 atoms): 64 s on one H100.", "rev-vdW-DF2 single point in our DFT code (144 atoms): 42 s on 16 vCPUs (AMD EPYC).", "rev-vdW-DF2 relaxation with a search for a lower electronic state in our DFT code (145 atoms): 73 s on 16 vCPUs (AMD EPYC).", "r²SCAN+rVV10 spin–orbit single point in our DFT code (144 atoms): 17 s on one H200.", "r²SCAN+rVV10 spin–orbit single point with a search for a lower electronic state in our DFT code (145 atoms): 12 s on one H200."]}